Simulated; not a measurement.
{"formula": "HfZrAs2", "space_group": "P-3m1", "property": "relaxed structure and formation energy", "method": {"name": "r²SCAN", "program": "dft", "known_error": "On compounds other than oxides and halides in our tests, it missed measured formation enthalpies by 0.06 eV per atom and volumes by 1.6% on average. Its competing phases and elements may have used any of our builds. Put on one zero, their energies agreed within 0.13 meV per atom in nine of ten, but about one magnetic run in fifty ended in another state."}, "notes": ["A learned potential took the relaxation's first steps, and DFT finished it. No distortion of lower symmetry was looked for, except any that an order of spins or orbitals brings, so the crystal may be unstable against one.", "The values with spin–orbit coupling rest on a further run, with no atom moved. All the others leave it out.", "The hull is built from a list of measured and predicted phases of these elements, in the same method. Most of those were relaxed by a learned potential and then loosely by DFT, which in a few left the potential's cell as it was.", "In our tests the cohesive energies of 22 transition metals missed by 0.4 eV per atom on average, and a compound carries its elements' errors in proportion.", "The states at the Fermi level are averaged over about 0.1 eV.", "A label such as As1 counts that element's sites, in the structure's order.", "The formation energy is relative to hcp Hf, ω-Zr (lower in r²SCAN than its usual form) and black As (not its usual form)."], "values": {"formation_energy_eV_per_atom": -1.243, "energy_above_hull_meV_per_atom": 0, "cohesive_energy_eV_per_atom": 5.69, "band_gap_eV": 0.0, "states_at_fermi_level_per_eV_per_atom": 0.31, "unenhanced_sommerfeld_coefficient_mJ_per_K2_per_mol_of_atoms": 0.74, "density_g_per_cm3": 8.65, "volume_Å3_per_atom": 20.13, "magnetic_order": "none", "formation_energy_with_spin_orbit_eV_per_atom": -1.243, "band_gap_with_spin_orbit_eV": 0.0, "states_at_fermi_level_with_spin_orbit_per_eV_per_atom": 0.3, "dimensions_of_bonding": 3, "is_polar": false, "nearest_neighbours_Å": {"Hf–As": 2.66, "Zr–As": 2.66}, "neighbours": {"Hf": "6 As (3 at 2.66 and 3 at 2.76 Å), 1 Zr at 3.40 Å and 9 Hf (3 at 3.71 and 6 at 3.81 Å) [HfAs₆ octahedron]", "Zr": "6 As (3 at 2.66 and 3 at 2.81 Å), 1 Hf at 3.40 Å and 9 Zr (3 at 3.72 and 6 at 3.81 Å) [ZrAs₆ octahedron]", "As1": "6 Hf at 2.66 Å", "As2": "6 Zr at 2.66 Å", "As3": "3 Hf at 2.76 Å and 3 Zr at 2.81 Å"}, "lowest_mixture_of_other_formulas": [{"formula": "Hf3ZrAs4", "space_group": "P3m1", "share_of_atoms": 0.5, "formation_energy_eV_per_atom": -1.198, "structure_is_from": "OQMD"}, {"formula": "HfZr3As4", "space_group": "P3m1", "share_of_atoms": 0.5, "formation_energy_eV_per_atom": -1.288, "structure_is_from": "OQMD"}], "energy_above_that_mixture_meV_per_atom": 0}, "structure": {"cell": {"a": 3.812, "c": 12.794}, "sites": [["Hf", "2d", "1/3", "2/3", 0.1165], ["Zr", "2d", "1/3", "2/3", 0.3826], ["As", "1a", 0, 0, 0], ["As", "1b", 0, 0, 0.5], ["As", "2d", "1/3", "2/3", 0.7535]], "relaxed_in": "r²SCAN", "before_relaxation": {"source": "a calculated one from the Open Quantum Materials Database", "space_group": "P-3m1", "cell": {"a": 3.816, "c": 12.873}, "sites": [["Hf", "2d", "1/3", "2/3", 0.1164], ["Zr", "2d", "1/3", "2/3", 0.3828], ["As", "1a", 0, 0, 0], ["As", "1b", 0, 0, 0.5], ["As", "2d", "1/3", "2/3", 0.7533]]}}, "notes_on_the_results": {"notes": ["Through its 6 As, Hf shares a face with 1 Zr, edges with 9 Hf, and corners with 3 Hf (Hf–As–Hf 180°) and 6 Zr. Through its 6 As, Zr shares a face with 1 Hf, edges with 9 Zr, and corners with 6 Hf and 3 Zr (Zr–As–Zr 180°).", "Another structure of this formula, one from OQMD in space group P6_3mc, lies 2 meV per atom below the crystal, which counts as a tie, and has nearly the same volume.", "No lower state came from starting with parallel or opposed spins."]}, "run_times": {"relaxation_and_ground_state": ["The learned potential PET-MAD, first guess at the structure, which DFT may not use (8 atoms): 10 s on 4 vCPUs (AMD EPYC).", "r²SCAN single point, 9 runs (8 atoms): from 15 s (72 k-points, spin-polarised) to 33 s (676 k-points) on 4 vCPUs (Intel Xeon), summing to 3.2 min.", "r²SCAN single point, 3 runs (16 atoms, spin-polarised, light settings): from 12 s (144 k-points) to 33 s (150 k-points) on 16 vCPUs, summing to 62 s.", "r²SCAN relaxation (8 atoms, 300 k-points, 4 steps): 5 s on 16 vCPUs (AMD EPYC).", "r²SCAN single point with band energies (8 atoms, 300 k-points, bands at 206 k-points): 10 s on 16 vCPUs (Intel Xeon).", "r²SCAN single point with density of states (8 atoms, 144 k-points, 1,152-point k-mesh for the density of states): 26 s on 4 vCPUs (Intel Xeon).", "r²SCAN+SOC single point with density of states (8 atoms, 144 k-points, 1,152-point k-mesh for the density of states): 25 s on 16 vCPUs (Intel Xeon).", "Together these used 42 vCPU-minutes."]}}